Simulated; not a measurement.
{"formula": "Y3Au4Si2", "space_group": "C2/m", "property": "electric field gradients and quadrupole couplings", "method": {"name": "r²SCAN", "program": "dft", "known_error": "These runs use's own PAW data, which differ from the ground state's."}, "notes": ["The gradients are for atoms at rest. Vzz is the tensor's principal value of largest size. A coupling is the size of eQVzz/h, for the isotope's tabulated quadrupole moment Q (Stone, IAEA, INDC(NDS)-0833, 2021). A site's number counts its element's sites in the structure's order.", "Spin–orbit coupling is left out, which can move the gradients at and beside Au. In our tests it moved some heavy elements' by next to nothing, and Bi's in Bi₂Se₃ by over half."], "caution": "Some of these results are doubtful; see the notes after them.", "structure": {"cell": {"a": 10.719, "b": 4.365, "c": 8.608, "beta": 110.95}, "sites": [["Y", "2a", 0, 0, 0], ["Y", "4i", 0.3352, 0, 0.3361], ["Au", "4i", 0.0579, 0, 0.3799], ["Au", "4i", 0.2864, 0, 0.9305], ["Si", "4i", 0.3937, 0, 0.7205]], "relaxed_in": "r²SCAN", "starting_structure": "a calculated one from the Alexandria database"}, "values": {"sites": {"Y1": {"Vzz_1e21_V_per_m2": 1.84, "asymmetry": 0.2}, "Y2": {"Vzz_1e21_V_per_m2": -1.31, "asymmetry": 0.24}, "Au1": {"Vzz_1e21_V_per_m2": 44.8, "asymmetry": 0.09, "Vzz_axis": "at 90° to its shortest bond (to Si)", "isotope": "197Au", "quadrupole_coupling_size_MHz": 592, "highest_NQR_line_MHz": 296}, "Au2": {"Vzz_1e21_V_per_m2": 42.0, "asymmetry": 0.46, "Vzz_axis": "at 89° to its shortest bond (to Si)", "isotope": "197Au", "quadrupole_coupling_size_MHz": 556, "highest_NQR_line_MHz": 287}, "Si": {"Vzz_1e21_V_per_m2": 0.39, "asymmetry": 0.57}}}, "ground_state": {"method": "r²SCAN", "program": "dft", "energy_above_hull_meV_per_atom": 31, "magnetic_order": "none"}, "notes_on_the_results": {"notes": ["By Löwdin's projections in the DFT code, Au1's d orbitals hold 9.56 electrons, and dxy + dx²−y² − (dxz + dyz)/2 − dz² is −0.08, with z along the axis of Vzz; Au2's d orbitals hold 9.60 electrons, and dxy + dx²−y² − (dxz + dyz)/2 − dz² is −0.05, with z along the axis of Vzz. These counts move charge from anions to cations, so they compare only between sites with like neighbours, and to about 0.03 electron. A positive imbalance makes Vzz more positive, but uneven p orbitals, which aren't counted, often outweigh it.", "The gradient at Au1 and Au2 is less sure than the known error says. Those of linear gold(I) were 11 to 38% too small, and those of square-planar gold(III) up to 1.9 mm/s off, most of all where the measured one is near zero.", "At Y1, Y2 and Si, a coarser mesh of k-points may change the gradient by up to a quarter, or by 0.04 × 10²¹ V/m² where it is small."]}, "run_times": {"this_property": ["r²SCAN single point with electric field gradients (9 atoms, 2,304 k-points): 95 s on 16 vCPUs (Intel Xeon).", "r²SCAN single point with electric field gradients on a coarser k-mesh as a check (9 atoms, 960 k-points): 2.1 min on 4 vCPUs (Intel Xeon).", "r²SCAN single point (9 atoms, 480 k-points): 13 s on 16 vCPUs (AMD EPYC).", "Together these used 37 vCPU-minutes."]}}